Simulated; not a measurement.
{"formula": "Al2Si2O7", "space_group": "C2/c", "property": "surface energy and band edges", "of": {"face": "(1 1 -1)", "termination": "2 O, with AlO at 0.17 Å beneath it as cut"}, "method": {"name": "r²SCAN on a slab, with HSE06 for the band edges that are marked so", "program": "dft", "known_error": "In our tests on ten faces, ionisation energies were on average 0.4 eV off in HSE06 and 0.8 in r²SCAN, and up to 1.1 and 1.7 too low (MgO), and seven faces' affinities 0.3 and 0.4 eV off on average, and up to 0.9 and 1.2; the surface energy is untested."}, "notes": ["The band edges are the crystal's own, and leave out the face's states in the gap.", "The cut breaks 12.8 Al–O (1.83 to 1.91 Å) bonds per nm², for the two new faces together.", "The slab is bare and stoichiometric. A learned potential (PET-OMat) chose its cut and starting positions, from which r²SCAN relaxed it, with its middle held. A reconstruction may have been missed.", "The remaining notes are on the crystal's structure and ground state.", "The gap in r²SCAN is typically 20 to 30% too narrow, by our tests."], "caution": "Some of these results are doubtful; see the notes after them.", "structure": {"cell": {"a": 6.91, "b": 7.656, "c": 9.4, "beta": 111.5}, "sites": [["Al", "8f", 0.1753, 0.0743, 0.4782], ["Si", "8f", 0.2386, 0.2533, 0.7953], ["O", "4e", 0, 0.6817, 0.25], ["O", "8f", 0.1078, 0.0901, 0.1055], ["O", "8f", 0.2144, 0.4209, 0.106], ["O", "8f", 0.2192, 0.2685, 0.366]], "relaxed_in": "r²SCAN", "starting_structure": "a calculated one from the Materials Project", "slab": {"atoms": 110, "thickness_A": 24.6, "surface_cell": {"a": 5.16, "b": 9.41, "gamma": 75.7}}}, "values": {"surface_energy_J_per_m2": 1.13, "ionisation_energy_eV": 8.4, "electron_affinity_eV": 2.33, "ionisation_energy_hse06_eV": 9.24, "electron_affinity_hse06_eV": 2.05, "gap_at_face_eV": 5.53, "empty_surface_states_below_conduction_bottom_eV": 0.54, "tensile_surface_stress_averaged_over_directions_N_per_m": 4.8, "outer_atoms_move_out_from_slab_middle_A": {"O": -0.18}}, "ground_state": {"method": "r²SCAN", "program": "dft", "energy_above_hull_meV_per_atom": 8, "magnetic_order": "none"}, "notes_on_the_results": {"notes": ["Relaxing moves Al atoms by up to 1.2 Å, so the values are of a face that has rearranged, and may no longer end as it was cut.", "The gap is wider than any in our tests, so the band edges may be off by more than in those."]}, "run_times": {"this_property": ["The learned potential PET-OMat, first guess at the structure, which DFT may not use (22 atoms): 19 s on 4 vCPUs (Intel Xeon).", "The learned potential PET-OMat, screening and relaxations of candidate slabs, 4 runs: from 2.0 min (at most 128 atoms, 1 face) to 15 min (at most 128 atoms, 13 faces) on 16 vCPUs (AMD EPYC), summing to 28 min.", "r²SCAN relaxation in a fixed cell (66 atoms, 8 k-points, cell with vacuum, 6 steps): 4 s on one H100 GPU.", "r²SCAN single point (66 atoms, 12 k-points, cell with vacuum): 21 s on 16 vCPUs (Intel Xeon).", "r²SCAN single point (22 atoms, 60 k-points): 23 s on 4 vCPUs (Intel Xeon Platinum 8488C).", "r²SCAN relaxation in a fixed cell, 5 runs (cell with vacuum): from 10 s (44 atoms, 16 k-points, 6 steps) to 54 s (110 atoms, 8 k-points, 6 steps) on 16 vCPUs, summing to 2.1 min.", "r²SCAN single point, 8 runs (cell with vacuum): from 4 s (44 atoms, 9 k-points) to 22 s (66 atoms, 16 k-points) on 16 vCPUs, summing to 88 s.", "r²SCAN single point, 2 runs (22 atoms): 8 s (60 k-points) and 13 s (48 k-points) on 4 vCPUs.", "r²SCAN single point with band energies, 3 runs (cell with vacuum): from 43 s (66 atoms, 16 k-points, bands at 38 k-points) to 69 s (110 atoms, 12 k-points, bands at 22 k-points) on 16 vCPUs (Intel Xeon), summing to 3.0 min.", "r²SCAN single point with band energies, 2 runs (22 atoms, 30 k-points, bands at 1 k-point): 9 s each on 4 vCPUs (Intel Xeon).", "HSE06 single point (22 atoms, 30 k-points): 7 s on 16 vCPUs (AMD EPYC).", "HSE06 single point, 3 runs (cell with vacuum): from 34 s to 54 s (both of those: 66 atoms, 6 k-points) on 16 vCPUs, summing to 2.1 min.", "Together these used 9.9 vCPU-hours and 4 s of an H100.", "These runs were for 3 cuts of its faces together."]}}